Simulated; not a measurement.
{"formula": "PrRhIn", "space_group": "P-62m", "property": "electric field gradients and quadrupole couplings", "method": {"name": "r²SCAN", "program": "our DFT code", "known_error": "In our tests on 74 crystals, 83 quadrupole couplings of various elements lay typically 10% from the measured ones, and within 25% four times in five, though small ones can be far off."}, "notes": ["The gradients are for atoms at rest. Vzz is the tensor's principal value of largest size. A coupling is the size of eQVzz/h, for the isotope's tabulated quadrupole moment Q (Stone, IAEA, INDC(NDS)-0833, 2021). A site's number counts its element's sites in the structure's order.", "Spin–orbit coupling is left out, which can move the gradients at and beside In. In our tests it moved some heavy elements' by next to nothing, and Bi's in Bi₂Se₃ by over half.", "In our tests on five metals of lanthanides with 4f in the core, each relaxed in both codes, our DFT code's and VASP's gradients at atoms other than the lanthanide and Pt differed by up to a quarter, and small ones and their asymmetries by more.", "Any hyperfine field from the 4f moments of Pr is left out.", "The remaining notes are on the crystal's structure and ground state.", "A real form can lie above another if it is made at high pressure or temperature. DFT can also misrank two forms, as r²SCAN puts rutile above anatase, and hcp Co above bcc.", "Pr is calculated as trivalent, with its 4f electrons held in the core, so their moment and levels are left out. Its PAW file is pslibrary's, regenerated with an added f projector that was set by agreement with VASP."], "caution": "Some of these results are doubtful; see the notes after them.", "values": {"sites": {"Pr": {"Vzz_1e21_V_per_m2": null}, "Rh1": {"Vzz_1e21_V_per_m2": 4.37, "asymmetry": 0.0}, "Rh2": {"Vzz_1e21_V_per_m2": 10.9, "asymmetry": 0.0}, "In": {"Vzz_1e21_V_per_m2": 3.05, "asymmetry": 0.24, "Vzz_axis": "at right angles to c", "isotope": "115In", "quadrupole_coupling_size_MHz": 57.0, "highest_NQR_line_MHz": 9.45}}}, "structure": {"cell": {"a": 7.628, "c": 4.064}, "sites": [["Pr", "3f", 0.4117, 0, 0], ["Rh", "1a", 0, 0, 0], ["Rh", "2d", "1/3", "2/3", 0.5], ["In", "3g", 0.7517, 0, 0.5]], "relaxed_in": "r²SCAN", "starting_structure": "a calculated one from the Materials Project"}, "ground_state": {"method": "r²SCAN", "program": "our DFT code", "energy_above_hull_meV_per_atom": 7, "magnetic_order_without_4f_moments": "none"}, "notes_on_the_results": {"notes": ["In 10²¹ V/m², Vzz comes out as +4.18 (asymmetry 0.78) at Pr. That isn't given as a value, since the 4f electrons are frozen as a round shell, which leaves out their own gradient.", "By Löwdin's projections, In's p orbital along the axis of Vzz holds 0.71 electrons, and the two across it 0.72 each on average. These counts move charge from anions to cations, so they compare only between sites with like neighbours, and to about 0.03 electron. In our tests an imbalance of under 0.2 electron followed the gradient poorly.", "At Rh1 and Rh2, a coarser mesh of k-points may change the gradient by up to a quarter, or by 0.04 × 10²¹ V/m² where it is small.", "The remaining notes are on the crystal's structure and ground state.", "The crystal lies 7 meV per atom above another structure of this formula, one built by analogy with a form of PrRhAl, in space group Pnma."]}, "run_times": {"this_property": ["Our DFT code, r²SCAN single point with electric field gradients (9 atoms, 2,420 k-points): 27 s on 16 vCPUs (AMD EPYC).", "Our DFT code, r²SCAN single point with electric field gradients (9 atoms, 1,296 k-points): 49 s on 4 vCPUs (AMD EPYC).", "Our DFT code, r²SCAN single point (9 atoms, 588 k-points): 35 s on 4 vCPUs (AMD EPYC).", "Together these used 13 vCPU-minutes."]}}